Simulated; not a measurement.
{"formula": "ZrCu8In3", "space_group": "P3m1", "property": "Bader charges", "method": {"name": "r²SCAN, with Bader's analysis of the density", "program": "our DFT code", "known_error": "In our tests on over 100 crystals, our DFT code's and VASP's mean charges of an element differed by 0.01 e in the median, and by about 0.3 e at most, in perchlorates, where our DFT code's match a calculation with all the electrons."}, "notes": ["Sites are numbered by element in the order of the structure's list, and are given only where an element's atoms differ by 0.05 e or more.", "A Bader charge is not an oxidation state: in a salt it's usually smaller, and in an alloy it also counts how the atoms share the space.", "Our own script averages the atoms' charges, and gives any maximum of the density on a bond between two like atoms of a non-metal or metalloid to those atoms.", "Electrons between the atoms, as in an electride, count as an atom's unless the density has a maximum there."], "structure": {"cell": {"a": 4.975, "c": 8.198}, "sites": [["Zr", "1a", 0, 0, 0], ["Cu", "1b", "1/3", "2/3", 0.0712], ["Cu", "1b", "1/3", "2/3", 0.5656], ["Cu", "3d", 0.1642, 0.8358, 0.3184], ["Cu", "3d", 0.5007, 0.4993, 0.8185], ["In", "1a", 0, 0, 0.6324], ["In", "1c", "2/3", "1/3", 0.13], ["In", "1c", "2/3", "1/3", 0.5061]], "relaxed_in": "r²SCAN", "starting_structure": "a calculated one from the Alexandria database"}, "values": {"mean_charges_e": {"Zr": 1.54, "Cu": -0.29, "In": 0.27}, "charges_of_unlike_sites_e": {"Cu1": -0.36, "Cu2": -0.21, "Cu3": -0.26, "Cu4": -0.33, "In1": 0.27, "In2": 0.13, "In3": 0.39}, "mean_basin_volumes_Å3": {"Zr": 14.4, "Cu": 13.4, "In": 18.1}}, "ground_state": {"method": "r²SCAN", "program": "our DFT code", "energy_above_hull_meV_per_atom": 21, "magnetic_order": "none"}, "notes_on_the_results": {"notes": ["The remaining notes are on the crystal's structure and ground state.", "The crystal lies 21 meV per atom above another structure of this formula, one from Alexandria in space group R3m."]}, "run_times": {"this_property": ["Our DFT code, r²SCAN single point with Bader charges (12 atoms, 600 k-points): 78 s on 4 vCPUs (Intel Xeon)."]}}